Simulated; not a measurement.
{"formula": "AgInW2O8", "space_group": "P2/c", "property": "point defect", "of": {"defect": "In on Ag's site"}, "method": {"name": "HSE06 supercell at one k-point, with the atoms held where r²SCAN left them after a search in PBEsol, and corrected for its size", "program": "VASP 6.6.1, with our DFT code for the band gap and the permittivities, and pydefect 0.10.1 for the correction"}, "notes": ["Charges from +2 to 0 were calculated, in a supercell of 96 atoms whose images lie 11.6 Å apart. There, at one mean-value k-point, away from Γ, VASP relaxed eleven defect structures with PBEsol, and then, with r²SCAN, the best at each charge that the defect held. A relaxation stops, often at its first step in the second functional, once it is predicted to gain under 4 meV more in the first or 8 meV in the second, and that gain is counted. One that runs out of steps may have up to 50 meV left. The size correction (after Kumagai and Oba) uses a static permittivity of 11.0 to 17.4 by axis.", "Only the nearest neighbours are listed, so longer bonds may be left out.", "In such a compound of W, HSE06's gap may be too wide as well as too narrow, and the levels' depths err with it.", "The remaining notes are on the crystal's structure and ground state.", "r²SCAN puts Cu's and Ag's filled d levels too high, so such a compound's gap is typically 0.8 to 1.5 eV too narrow, and can close."], "caution": "Some of these results are doubtful; see the notes after them.", "values": {"host_band_gap_eV": 3.52, "stable_charges": [2, 0], "further_charges_may_be_stable": true, "transition_levels": [{"charges": "+2/0", "above_valence_band_eV": 2.52, "below_conduction_band_eV": 1.0}]}, "structure": {"cell": {"a": 10.271, "b": 5.84, "c": 5.039, "beta": 90.84}, "sites": [["Ag", "2e", 0, 0.186, 0.25], ["In", "2f", 0.5, 0.1858, 0.25], ["W", "4g", 0.2597, 0.3223, 0.7549], ["O", "4g", 0.1476, 0.1319, 0.6197], ["O", "4g", 0.1714, 0.4051, 0.0622], ["O", "4g", 0.369, 0.3961, 0.4514], ["O", "4g", 0.3847, 0.1234, 0.8963]], "relaxed_in": "r²SCAN", "starting_structure": "a calculated one from the Materials Project"}, "ground_state": {"method": "r²SCAN", "program": "our DFT code", "energy_above_hull_meV_per_atom": 0, "magnetic_order": "none"}, "notes_on_the_results": {"notes": ["VASP then ran HSE06 on three of the defect's structures and on the perfect cell, with the atoms held. Those are the states that were stable in r²SCAN or might become so, and the hybrid hasn't tested any other charge. The valence-band top is the perfect cell's highest level, moved by r²SCAN's step from its k-point to the true top, and the gap of 3.5 eV is HSE06's by our DFT code. These values leave out spin–orbit coupling, which narrows the ground state's gap by 0.08 eV.", "As the Fermi level rises through the gap, the defect's charge goes from +2 to 0. (+2/0) lies 2.52 eV above the valence-band top and 1.00 eV below the conduction-band bottom. It takes more than one electron at once, but there the charge +1 lies 0.08 eV higher, so near that a negative U isn't shown. No negative state was found to be stable in the gap.", "Counting from the valence-band top, the study from r²SCAN's energies, in the same gap, has (+2/0) at 2.54 eV.", "At a charge of +2, it has 6 O at 2.20 to 2.28 Å, where Ag had 6 O at 2.38 to 2.49 Å. At a charge of 0, it has 6 O at 2.39 to 2.51 Å, where Ag had 6 O at 2.38 to 2.49 Å.", "No run was made at a negative charge, since the search stops where PBEsol shows no level of the defect's own for more electrons, so such a state isn't ruled out.", "Another form of this crystal is 3 meV per atom lower, so this one may be unstable to a distortion that this supercell can't hold."], "on_the_method": {"known_error": "This sort of defect wasn't checked systematically, but donors' levels deeper than 0.1 eV were 0.3 eV from measured ones on average, and anion vacancies' 0.5 eV."}}, "run_times": {"this_property": ["Our DFT code, r²SCAN single point (24 atoms, 36 k-points): 15 s on 4 vCPUs (AMD EPYC).", "Our DFT code, HSE06 single point with band energies (24 atoms, 36 k-points, bands at 6 k-points): 3.8 min on 16 vCPUs (AMD EPYC).", "Our DFT code, r²SCAN single point with band energies (24 atoms, 64 k-points, bands at 4 k-points): 21 s on 4 vCPUs (AMD EPYC).", "Our DFT code, r²SCAN DFPT Γ-point phonons, permittivity and Born charges with their ground state (24 atoms, 48 k-points, further k-points of its own for the field's response): 87 s on 16 vCPUs (AMD EPYC).", "pydefect, finite-size charge corrections, 10 runs: 2 to 3 s each on 4 vCPUs, summing to 21 s.", "Its runs, timed or not, include those on the perfect crystal, and the semilocal search for the defect's structures."]}}